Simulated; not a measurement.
{"series": "Permittivity and gap: anatase TiO₂ with n times 1 Zn for Ti and 2 Sb for Ti, in the lowest arrangement found, stress-free", "what_changes": "the share", "about": "These values are gathered from the members' own records, and the series may have further members that aren't given here. A pair of members is compared in the methods that have both. The methods disagree on it if two put it in opposite orders, each by more than any stated margin, and it's otherwise too close to tell if one is within that margin. Signs are counted likewise. A percentage is null where the mean size is within the margin. Agreement between methods doesn't show that they're right.", "quantities": [{"quantity": "1000 over the mean static permittivity", "methods_and_checks": [{"for": ["n = 0"], "about": "DFT in VASP at 0 K, in small ordered cells, from structures that the learned potential PET-MAD proposed. Each functional has its own relaxations. A ferroelectric cell's permittivity is that of one frozen domain. So a dopant or strain that makes it more polar can lower it here, and yet raise it at room temperature, by bringing the Curie point nearer. No such permittivity has a check against measurements. Of the checks against measurements that bear on such cells, r²SCAN+rVV10 passed 1 and missed 2, as the members' records say."}, {"for": ["n = 1 in 16 formula units, Ti₁₃ZnSb₂O₃₂", "n = 1 in 8 formula units, Ti₅ZnSb₂O₁₆", "n = 2 in 12 formula units, Ti₆Zn₂Sb₄O₂₄", "n = 4 in 12 formula units, Zn₄Sb₈O₂₄"], "about": "DFT in VASP at 0 K, in small ordered cells, from structures that the learned potential PET-MAD proposed. Each functional has its own relaxations. A ferroelectric cell's permittivity is that of one frozen domain. So a dopant or strain that makes it more polar can lower it here, and yet raise it at room temperature, by bringing the Curie point nearer. No such permittivity has a check against measurements. Of the checks against measurements that bear on such cells, r²SCAN+rVV10 passed 1 and missed 3, as the members' records say. It missed the check of changes with doping and alloying. A doped cell is one arrangement in one shape of cell, either of which can decide the sign of a change."}], "members": [{"member": "n = 0", "r²SCAN+rVV10": 21.0, "PBEsol": 19.3, "LDA": 22.4}, {"member": "n = 1 in 16 formula units, Ti₁₃ZnSb₂O₃₂", "note": "By formal charges, its ions' shifts give a polarisation in µC/cm² of 1.7 in r²SCAN+rVV10, 1.8 in PBEsol and 1.7 in the LDA.", "r²SCAN+rVV10": 26.4, "PBEsol": 24.0, "LDA": 28.6}, {"member": "n = 1 in 8 formula units, Ti₅ZnSb₂O₁₆", "note": "By formal charges, its ions' shifts give a polarisation in µC/cm² of 1.8 in r²SCAN+rVV10, 1.8 in PBEsol and 1.8 in the LDA.", "r²SCAN+rVV10": 37.8, "PBEsol": 35.1, "LDA": 40.5}, {"member": "n = 2 in 12 formula units, Ti₆Zn₂Sb₄O₂₄", "note": "As the cell repeats, its added Zn and Sb atoms form an endless network of sites under 4 Å apart. By formal charges, its ions' shifts give a polarisation in µC/cm² of 2.1 in r²SCAN+rVV10, 2 in PBEsol and 2.1 in the LDA.", "r²SCAN+rVV10": 44.3, "PBEsol": 40.0, "LDA": 47.1}, {"member": "n = 4 in 12 formula units, Zn₄Sb₈O₂₄", "note": "As the cell repeats, its added Sb and Zn atoms form an endless network of sites under 4 Å apart. By formal charges, its ions' shifts give a polarisation in µC/cm² of 2 in r²SCAN+rVV10, 2.1 in PBEsol and 2.1 in the LDA. Its own record lists a doubt.", "r²SCAN+rVV10": 94.2, "PBEsol": 87.0, "LDA": 92.0}], "agreement": {"margin": 0.7, "all methods": {"on_each_member's_sign": {"agree": 5, "disagree": 0}, "on_each_pair's_order": {"agree": 10, "disagree": 0}}, "PBEsol against r²SCAN+rVV10": {"on_each_member's_sign": {"agree": 5, "disagree": 0}, "on_each_pair's_order": {"agree": 10, "disagree": 0}, "mean_difference": -3.66, "mean_absolute_difference_as_percent_of_the_mean_size": 8.2, "mean_absolute_difference_in_changes_between_members_as_percent_of_their_mean_size": 7.9}, "LDA against r²SCAN+rVV10": {"on_each_member's_sign": {"agree": 5, "disagree": 0}, "on_each_pair's_order": {"agree": 10, "disagree": 0}, "mean_difference": 1.38, "mean_absolute_difference_as_percent_of_the_mean_size": 5.1, "mean_absolute_difference_in_changes_between_members_as_percent_of_their_mean_size": 6.9}}}, {"quantity": "the permittivity between fields of ±1 MV/cm along the most polarisable axis", "methods_and_checks": [{"for": ["n = 0"], "about": "DFT in VASP at 0 K, in small ordered cells, from structures that the learned potential PET-MAD proposed. Each functional has its own relaxations. Of the checks against measurements that bear on such cells, r²SCAN+rVV10 passed none and missed 1, as the members' records say."}, {"for": ["n = 1 in 16 formula units, Ti₁₃ZnSb₂O₃₂", "n = 1 in 8 formula units, Ti₅ZnSb₂O₁₆", "n = 2 in 12 formula units, Ti₆Zn₂Sb₄O₂₄", "n = 4 in 12 formula units, Zn₄Sb₈O₂₄"], "about": "DFT in VASP at 0 K, in small ordered cells, from structures that the learned potential PET-MAD proposed. Each functional has its own relaxations. Of the checks against measurements that bear on such cells, r²SCAN+rVV10 passed none and missed 1, as the members' records say. A doped cell is one arrangement in one shape of cell, either of which can decide the sign of a change."}], "members": [{"member": "n = 0", "r²SCAN+rVV10": 57.3, "PBEsol": 62.6, "LDA": 53.1}, {"member": "n = 1 in 16 formula units, Ti₁₃ZnSb₂O₃₂", "r²SCAN+rVV10": 44.8, "PBEsol": 49.5, "LDA": 40.8}, {"member": "n = 1 in 8 formula units, Ti₅ZnSb₂O₁₆", "r²SCAN+rVV10": 30.2, "PBEsol": 32.5, "LDA": 27.5}, {"member": "n = 2 in 12 formula units, Ti₆Zn₂Sb₄O₂₄", "note": "As the cell repeats, its added Zn and Sb atoms form an endless network of sites under 4 Å apart.", "r²SCAN+rVV10": 32.0, "PBEsol": 37.0, "LDA": 28.9}, {"member": "n = 4 in 12 formula units, Zn₄Sb₈O₂₄", "note": "As the cell repeats, its added Sb and Zn atoms form an endless network of sites under 4 Å apart. Its own record lists a doubt.", "r²SCAN+rVV10": 11.2, "PBEsol": 12.4, "LDA": 11.5}], "agreement": {"margin": 1.6, "all methods": {"on_each_member's_sign": {"agree": 5, "disagree": 0}, "on_each_pair's_order": {"agree": 9, "disagree": 0, "too_close_to_tell": 1}}, "PBEsol against r²SCAN+rVV10": {"on_each_member's_sign": {"agree": 5, "disagree": 0}, "on_each_pair's_order": {"agree": 10, "disagree": 0}, "mean_difference": 3.7, "mean_absolute_difference_as_percent_of_the_mean_size": 10.5, "mean_absolute_difference_in_changes_between_members_as_percent_of_their_mean_size": 10.2}, "LDA against r²SCAN+rVV10": {"on_each_member's_sign": {"agree": 5, "disagree": 0}, "on_each_pair's_order": {"agree": 9, "disagree": 0, "too_close_to_tell": 1}, "mean_difference": -2.74, "mean_absolute_difference_as_percent_of_the_mean_size": 8.1, "mean_absolute_difference_in_changes_between_members_as_percent_of_their_mean_size": 9.6}}}, {"quantity": "the gap, in eV", "methods_and_checks": [{"for": ["n = 0"], "about": "DFT in VASP at 0 K, in small ordered cells, from structures that the learned potential PET-MAD proposed. Each functional has its own relaxations, but for the hybrids and any G₀W₀, which are on the r²SCAN+rVV10 structures. Of the checks against measurements that bear on such cells, HSE06 passed 1 and missed none, as the members' records say."}, {"for": ["n = 1 in 16 formula units, Ti₁₃ZnSb₂O₃₂", "n = 1 in 8 formula units, Ti₅ZnSb₂O₁₆", "n = 2 in 12 formula units, Ti₆Zn₂Sb₄O₂₄", "n = 4 in 12 formula units, Zn₄Sb₈O₂₄"], "about": "DFT in VASP at 0 K, in small ordered cells, from structures that the learned potential PET-MAD proposed. Each functional has its own relaxations, but for the hybrids and any G₀W₀, which are on the r²SCAN+rVV10 structures. Of the checks against measurements that bear on such cells, HSE06 passed 1 and missed none, as the members' records say. A doped cell is one arrangement in one shape of cell, either of which can decide the sign of a change."}], "members": [{"member": "n = 0", "r²SCAN+rVV10": 2.55, "PBEsol": 2.14, "LDA": 2.11, "HSE06": 3.69, "dielectric-dependent hybrid": 3.5, "G₀W₀": 3.91}, {"member": "n = 1 in 16 formula units, Ti₁₃ZnSb₂O₃₂", "r²SCAN+rVV10": 2.57, "PBEsol": 2.19, "LDA": 2.13, "HSE06": 3.81, "dielectric-dependent hybrid": 3.75}, {"member": "n = 1 in 8 formula units, Ti₅ZnSb₂O₁₆", "r²SCAN+rVV10": 2.59, "PBEsol": 2.22, "LDA": 2.18, "HSE06": 3.83, "dielectric-dependent hybrid": 3.91}, {"member": "n = 2 in 12 formula units, Ti₆Zn₂Sb₄O₂₄", "note": "As the cell repeats, its added Zn and Sb atoms form an endless network of sites under 4 Å apart.", "r²SCAN+rVV10": 3.26, "PBEsol": 2.79, "LDA": 2.85, "HSE06": 4.56, "dielectric-dependent hybrid": 4.76}, {"member": "n = 4 in 12 formula units, Zn₄Sb₈O₂₄", "note": "As the cell repeats, its added Sb and Zn atoms form an endless network of sites under 4 Å apart. Its own record lists a doubt.", "r²SCAN+rVV10": 1.26, "PBEsol": 0.6, "LDA": 0.73, "HSE06": 2.36, "dielectric-dependent hybrid": 2.83}], "agreement": {"margin": 0.02, "all methods": {"on_each_member's_sign": {"agree": 5, "disagree": 0}, "on_each_pair's_order": {"agree": 8, "disagree": 0, "too_close_to_tell": 2}}, "PBEsol against r²SCAN+rVV10": {"on_each_member's_sign": {"agree": 5, "disagree": 0}, "on_each_pair's_order": {"agree": 8, "disagree": 0, "too_close_to_tell": 2}, "mean_difference": -0.458, "mean_absolute_difference_as_percent_of_the_mean_size": 18.7, "mean_absolute_difference_in_changes_between_members_as_percent_of_their_mean_size": 16.6}, "LDA against r²SCAN+rVV10": {"on_each_member's_sign": {"agree": 5, "disagree": 0}, "on_each_pair's_order": {"agree": 8, "disagree": 0, "too_close_to_tell": 2}, "mean_difference": -0.446, "mean_absolute_difference_as_percent_of_the_mean_size": 18.2, "mean_absolute_difference_in_changes_between_members_as_percent_of_their_mean_size": 6.7}, "HSE06 against r²SCAN+rVV10": {"on_each_member's_sign": {"agree": 5, "disagree": 0}, "on_each_pair's_order": {"agree": 8, "disagree": 0, "too_close_to_tell": 2}, "mean_difference": 1.2, "mean_absolute_difference_as_percent_of_the_mean_size": 49.2, "mean_absolute_difference_in_changes_between_members_as_percent_of_their_mean_size": 12.4}, "dielectric-dependent hybrid against r²SCAN+rVV10": {"on_each_member's_sign": {"agree": 5, "disagree": 0}, "on_each_pair's_order": {"agree": 8, "disagree": 0, "too_close_to_tell": 2}, "mean_difference": 1.3, "mean_absolute_difference_as_percent_of_the_mean_size": 53.3, "mean_absolute_difference_in_changes_between_members_as_percent_of_their_mean_size": 38.6}}}]}